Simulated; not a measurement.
{"formula": "Cr5B6", "space_group": "Cmmm", "property": "plasma frequency and Fermi velocity", "method": {"name": "r²SCAN", "program": "The DFT code and BoltzTraP2 26.3.1", "known_error": "In our tests on 28 metals, its plasma frequencies missed the measured ones by 13% in the median and were mostly too high, most of all in the magnets Fe and FeSn, at 1.7 and 2.6 times the measured."}, "notes": ["BoltzTraP2 interpolated the bands from 2300 irreducible k-points. The sums over the Fermi surface are at 300 K, without spin–orbit coupling, averaged over magnetic domains. The plasma frequency is Drude's, unscreened. All electrons are taken to have one mean free path λ, which isn't calculated. Correlations that make electrons heavier are left out.", "These are the figures of the magnetic order that is given, and can change much with that order.", "The remaining notes are on the crystal's structure and ground state.", "r²SCAN puts the magnetic metals Cr, Fe and Co too low in energy beside many of their compounds, so one that has been made can seem unstable, most of all where that element is among its competing phases.", "r²SCAN can give a metal moments that are too large, or that the real one lacks, and can choose the wrong order."], "caution": "The crystal's structure or ground state is in some doubt; see the notes after the results.", "values": {"plasma_frequency_eV": 2.52, "rms_fermi_velocity_1e5_m_per_s": 2.06, "resistivity_times_mean_free_path_1e-16_ohm_m2": 17.2, "lowest_plasma_frequency_eV": 2.17, "highest_plasma_frequency_eV": 2.93, "resistivity_times_mean_free_path_along_best_axis_1e-16_ohm_m2": 12.8, "resistivity_times_mean_free_path_along_worst_axis_1e-16_ohm_m2": 22.9}, "structure": {"cell": {"a": 2.924, "b": 20.716, "c": 2.948}, "sites": [["Cr", "2a", 0, 0, 0], ["Cr", "4i", 0, 0.3839, 0], ["Cr", "4j", 0, 0.1956, 0.5], ["B", "4i", 0, 0.2745, 0], ["B", "4j", 0, 0.0874, 0.5], ["B", "4j", 0, 0.4588, 0.5]], "relaxed_in": "r²SCAN", "starting_structure": "a calculated one, made by putting other elements into a structure from the Materials Project or the Crystallography Open Database and relaxing it with the learned potential PET-OMat"}, "ground_state": {"method": "r²SCAN", "program": "dft", "energy_above_hull_meV_per_atom": 13, "magnetic_order": "antiferromagnetic"}, "notes_on_the_results": {"notes": ["The plasma frequency is 2.93 eV along c, 2.41 along a and 2.17 along b, with a root mean square of 2.52. On their own k-mesh, these sums have 0.46 states per eV and atom at the Fermi level.", "The resistivity times λ is 12.8 × 10⁻¹⁶ Ω m² along c, 19.1 along a and 22.9 along b, with a harmonic mean of 17.2.", "The remaining notes are on the crystal's structure and ground state.", "In its magnetic order, a distortion strains the crystal by up to 0.3%, which is averaged out in the structure that is given."]}, "run_times": {"this_property": ["r²SCAN single point with band energies, 12 runs (22 atoms, 520 k-points, spin-polarised): from 32 s (bands at 126 k-points) to 69 s (bands at 460 k-points) on 16 vCPUs (AMD EPYC), summing to 10 min.", "BoltzTraP2, band interpolation and Boltzmann transport, 4 runs (22 atoms, 26 bands): from 5 s (126 irreducible k-points) to 37 s (2,300 irreducible k-points) on 4 vCPUs (AMD EPYC), summing to 60 s.", "Together these used 2.8 vCPU-hours."]}}